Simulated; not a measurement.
{"formula": "Y3Cu2Ga", "space_group": "P4/mmm", "property": "orbital make-up of the electronic states", "method": {"name": "r²SCAN, with Löwdin's projections of the states", "program": "our DFT code", "known_error": "In our tests on 61 crystals, our DFT code and VASP agreed within 0.05 eV on a centre and 1 point on a share nine times in ten, but another choice of orbitals often changes a share by 10 to 60% of itself, and typically moves a centre by 0.1 eV, or by 0.3 for an early metal's d and 0.7 for a metal's p."}, "notes": ["Our DFT code projects the states on free atoms' orbitals, made orthogonal by Löwdin's method, and our own script averages over energy, so counts and shares are approximate.", "A shell's centre is the mean energy of the middle 80% of its filled states, over all its element's atoms, and its marks are the means around their 10% and 90% points. Its count includes its share of the bonds, so a formally empty shell has one too.", "Energies are from the Fermi level, and states are counted down to −12 eV, or −17 for Y 4d, Ga 4s and Ga 4p. A shell may have gaps between its marks, so its centre is a mean and needn't be a level. Weight in a distant band can pull a mark far out, and the centre too.", "Densities of states are of both spins, and are converged to about 5%, except beside narrow peaks and in dips. Those at the Fermi level are averaged over about 0.1 eV, so beside a steep edge they take in its tail.", "The rest of the states lies in shells that aren't named, such as most elements' outer s, or in no orbital, as between the atoms. Most metals' empty p shells aren't projected on, so their neighbours' counts and shares take in part of that weight.", "The d shell of Y is wide enough to take in part of the neighbours' states, so its weight in the filled states and at the Fermi level can be too high."], "caution": "The crystal's structure or ground state is in some doubt; see the notes after the results.", "structure": {"cell": {"a": 3.485, "c": 10.602}, "sites": [["Y", "1a", 0, 0, 0], ["Y", "2g", 0, 0, 0.3263], ["Cu", "2h", 0.5, 0.5, 0.1647], ["Ga", "1d", 0.5, 0.5, 0.5]], "relaxed_in": "r²SCAN", "starting_structure": "a calculated one from the Alexandria database"}, "values": {"filled_shells": {"Y 4d": {"electrons_per_atom": 2.2, "centre_eV": -2.04, "lower_mark_eV": -4.6, "upper_mark_eV": -0.3}, "Cu 3d": {"electrons_per_atom": 9.7, "centre_eV": -3.18, "lower_mark_eV": -3.5, "upper_mark_eV": -2.7}, "Ga 4s": {"electrons_per_atom": 1.2, "centre_eV": -6.42, "lower_mark_eV": -7.8, "upper_mark_eV": -3.8}, "Ga 4p": {"electrons_per_atom": 2.3, "centre_eV": -2.0, "lower_mark_eV": -4.8, "upper_mark_eV": -0.6}}, "states_at_the_fermi_level_per_eV_per_atom": 0.63, "mean_states_per_eV_per_atom_in_ranges_from_the_fermi_level": {"−1.5 to 0 eV": 0.6, "−0.3 to 0 eV": 0.56, "0 to 0.3 eV": 0.61, "0 to 1.5 eV": 0.72}, "shares_at_the_fermi_level_percent": {"Y 4d": 66, "Ga 4p": 9, "Cu 3d": 5, "Ga 4s": 1, "the rest": 18}, "states_at_the_fermi_level_per_eV_per_atom_of_its_element": {"Y 4d": 0.84, "Cu 3d": 0.1, "Ga 4s": 0.028, "Ga 4p": 0.35}}, "ground_state": {"method": "r²SCAN", "program": "our DFT code", "energy_above_hull_meV_per_atom": 51, "magnetic_order": "none"}, "notes_on_the_results": {"notes": ["Within 1.5 eV of the Fermi level the density of states, per eV and atom and averaged over about 0.1 eV, is highest (1.20) at the upper end of that range. Within 1.5 eV of the Fermi level it is lowest (0.21) at +0.95 eV.", "The remaining notes are on the crystal's structure and ground state.", "Another structure of this formula, one from Alexandria in space group P-3m1, lies 8 meV per atom below the crystal."]}, "run_times": {"this_property": ["Our DFT code, r²SCAN single point with density of states (6 atoms, 400 k-points, 2,527-point k-mesh for the density of states): 33 s on 4 vCPUs (AMD EPYC)."]}}